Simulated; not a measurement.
{"formula": "Be2C", "space_group": "Fm-3m", "property": "the elastic constants, and the bulk, shear and Young's moduli", "method": {"name": "small strains, starting from the crystal as relaxed in r²SCAN", "program": "VASP 6.6.1", "run_in": "r²SCAN", "as_run": ["VASP strained the relaxed crystal, in r²SCAN."], "in_general": "The cell is strained slightly along each independent direction, its atoms are relaxed, and the elastic constants are read from the stresses, in the ground state's own method and magnetic order. The moduli are Hill's means for a dense polycrystal at 0 K. They say how a perfect crystal gives at first, and nothing of when it yields or breaks. Our DFT code, VASP or ABINIT gives the forces and stresses, and our own scripts fit the constants to them. Outside our DFT code they also relax the atoms, and they correct VASP's stress for its cutoff."}, "notes": ["VASP strained the relaxed crystal, in r²SCAN."], "values": {"bulk_modulus_in_GPa": 204, "shear_modulus_in_GPa": 239, "Young's_modulus_in_GPa": 515}, "structure": {"cell": {"a": 4.327}, "sites": [["Be", "8c", 0.25, 0.25, 0.25], ["C", "4a", 0, 0, 0]], "relaxed_in": "r²SCAN", "starting_structure": "a measured one from the Crystallography Open Database"}, "notes_on_the_results": {"notes": ["Elastic constants in GPa (atoms relaxed under strains of about 1%): C₁₁ = 599, C₁₂ = 6.2, C₄₄ = 207.", "A polycrystal, by Hill's mean: bulk modulus 204 GPa, shear modulus 239 GPa, Young's modulus 515 GPa, Poisson's ratio 0.08."]}, "run_times": {"this_calculation": ["The learned potential PET-OMat, finite-difference Hessian to precondition DFT's relaxation, 2 runs (3 atoms): 10 s each on 4 vCPUs (AMD EPYC).", "VASP, r²SCAN relaxation in a fixed cell for the elastic constants, 2 runs (3 atoms, 10×10×10 k-mesh, 2 steps): 19 to 21 s each on 4 vCPUs (AMD EPYC).", "Together these used 4.0 vCPU-minutes."]}}